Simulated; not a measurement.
{"formula": "P", "space_group": "Pm", "property": "electronic permittivity and Born charges", "method": {"name": "HSE06 perturbation theory, with the ions held, on the structure from r²SCAN+rVV10", "program": "dft", "known_error": "In our tests of HSE06 on 19 crystals without moments, the electronic permittivity was typically 2% from the measured one, and at worst 35% too low."}, "notes": ["The indices and the reflectance, at normal incidence, hold well below the gap and above the vibrations, and the polarisability is by Clausius and Mossotti's relation. A single permittivity is a mean over directions, and the single index and the reflectance follow from the mean electronic permittivity. The principal indices are listed lowest first, and the birefringence is their spread.", "Tensors have x along a and y in the plane of a and b, and a Born tensor is that of the atom at its site's listed position, with a row for each direction of the field. An element's sites are numbered in the structure's order.", "The structure's stability wasn't tested in HSE06.", "The remaining notes are on the crystal's structure and ground state.", "The gap in r²SCAN+rVV10 is typically 20 to 30% too narrow, by our tests."], "caution": "Some of these results are doubtful; see the notes after them.", "structure": {"cell": {"a": 5.585, "b": 7.289, "c": 6.255, "beta": 104.17}, "sites": [["P", "1a", 0, 0, 0], ["P", "1a", 0.3861, 0, 0.208], ["P", "2c", 0.0705, 0.2347, 0.7938], ["P", "2c", 0.4468, 0.1546, 0.7661], ["P", "2c", 0.4698, 0.2365, 0.4317], ["P", "2c", 0.8625, 0.1571, 0.4599]], "relaxed_in": "r²SCAN+rVV10", "starting_structure": "a calculated one from the Alexandria database"}, "values": {"electronic_permittivity": 7.18, "refractive_index": 2.68, "principal_refractive_indices": [1.939, 2.893, 3.07], "birefringence": 1.131, "reflectance_below_the_gap": 0.208, "electronic_polarisability_Å3_per_formula_unit": 3.97, "electronic_permittivity_tensor": [[9.04, 0, 0.51], [0, 3.76, 0], [0.51, 0, 8.75]], "born_charges_e": [{"site": "P1", "mean": 0.24, "tensor": [[0.14, 0, -0.68], [0, 0.04, 0], [-0.57, 0, 0.53]]}, {"site": "P2", "mean": -0.2, "tensor": [[-0.45, 0, 0.52], [0, -0.11, 0], [0.43, 0, -0.04]]}, {"site": "P3", "mean": -0.05, "tensor": [[-0.04, -0.21, -0.13], [-0.1, 0.12, 0.18], [-0.26, -0.27, -0.23]]}, {"site": "P4", "mean": -0.07, "tensor": [[-0.12, 0.15, -0.17], [0, -0.15, 0.01], [0.22, -0.25, 0.07]]}, {"site": "P5", "mean": 0.1, "tensor": [[0.12, 0.11, -0.03], [0.02, 0.19, -0.19], [-0.17, 0.53, 0]]}, {"site": "P6", "mean": 0.0, "tensor": [[0.2, 0.15, 0.41], [-0.02, -0.12, -0.03], [0.28, 0.02, -0.08]]}]}, "measured": ["Measured on P (isometric (colorless or yellow), I-43m): refractive index 2.158 (at 486 nm).", "Measured on P (white, I-43m): refractive index 2.093 (at 657 nm).", "Measured on P (white (yellow), I-43m): refractive index 2.144.", "Measured on P (black phosphorus, Cmce): size of the birefringence 0.245 (at 520 nm)."], "ground_state": {"method": "r²SCAN+rVV10", "program": "dft", "energy_above_hull_meV_per_atom": 98, "magnetic_order": "none"}, "notes_on_the_results": {"notes": ["Those differ slightly, which adds to the error of any difference between the runs, and can by itself fail a check.", "The field's first k-mesh was too coarse, so HSE06's response is from a finer one.", "Light that passes straight through the layers has indices of 2.893 and 3.070, which differ by 0.178.", "Where the gap without exact exchange is narrow or closed, as it is here, HSE06's electronic permittivity can be far off.", "The remaining notes are on the crystal's structure and ground state.", "In a separate calculation of its elastic constants at 0 K, a strain lowered the structure's energy, so it came out mechanically unstable. These values are for it undistorted.", "The crystal lies 98 meV per atom above another structure of this formula, in space group P2/c."]}, "run_times": {"this_property": ["HSE06 single point (10 atoms, 20 k-points): 13 s on 16 vCPUs (Intel Xeon).", "HSE06 DFPT permittivity and Born charges with their ground state (10 atoms, 20 k-points): 7.5 min on 16 vCPUs (Intel Xeon).", "HSE06 DFPT permittivity and Born charges with their ground state (10 atoms, 72 k-points, 360-point k-mesh for the field's response in a reduced basis, 576-point k-mesh for the sum of the electric susceptibility, 18-point k-mesh for the exact exchange in that response): 18 min on 32 vCPUs (AMD EPYC).", "r²SCAN DFPT permittivity and Born charges with their ground state (10 atoms, 20 k-points): 14 s on 16 vCPUs (AMD EPYC).", "r²SCAN DFPT permittivity and Born charges with their ground state (10 atoms, 60 k-points, 150-point k-mesh for the density and further k-points of its own for the field's response): 70 s on 16 vCPUs (Intel Xeon).", "Together these used 12 vCPU-hours."]}}